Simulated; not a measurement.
{"formula": "Rh3Ir", "space_group": "P4/mmm", "property": "Bader charges", "method": {"name": "r²SCAN, with Bader's analysis of the density", "program": "our DFT code", "known_error": "In our tests on over 100 crystals, our DFT code's and VASP's mean charges of an element differed by 0.01 e in the median, and by about 0.3 e at most, in perchlorates, where our DFT code's match a calculation with all the electrons."}, "notes": ["Sites are numbered by element in the order of the structure's list, and are given only where an element's atoms differ by 0.05 e or more.", "A Bader charge is not an oxidation state: in a salt it's usually smaller, and in an alloy it also counts how the atoms share the space.", "Our own script averages the atoms' charges, and gives any maximum of the density on a bond between two like atoms of a non-metal or metalloid to those atoms.", "Electrons between the atoms, as in an electride, count as an atom's unless the density has a maximum there.", "The values leave out spin–orbit coupling."], "values": {"mean_charges_e": {"Rh": 0.03, "Ir": -0.09}, "charges_of_unlike_sites_e": {"Rh1": -0.03, "Rh2": 0.06}, "mean_basin_volumes_Å3": {"Rh": 13.5, "Ir": 14.7}}, "structure": {"cell": {"a": 2.695, "c": 7.623}, "sites": [["Rh", "1a", 0, 0, 0], ["Rh", "2h", 0.5, 0.5, 0.2512], ["Ir", "1b", 0, 0, 0.5]], "relaxed_in": "r²SCAN", "starting_structure": "a calculated one from the Alexandria database"}, "ground_state": {"method": "r²SCAN", "program": "our DFT code", "energy_above_hull_meV_per_atom": 9, "magnetic_order": "none"}, "notes_on_the_results": {"notes": ["The remaining notes are on the crystal's structure and ground state.", "Another structure of this formula, one from the Materials Project in space group I4/mmm, lies 5 meV per atom below the crystal."]}, "run_times": {"this_property": ["Our DFT code, r²SCAN single point with Bader charges (4 atoms, 3,888 k-points): 28 s on 4 vCPUs (Intel Xeon)."]}}